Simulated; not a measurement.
{"formula": "BiSc2WO8", "space_group": "Cmmm", "property": "Bader charges", "method": {"name": "r²SCAN, with Bader's analysis of the density", "program": "our DFT code", "known_error": "In our tests on over 100 crystals, our DFT code's and VASP's mean charges of an element differed by 0.01 e in the median, and by about 0.3 e at most, in perchlorates, where our DFT code's match a calculation with all the electrons."}, "notes": ["A Bader charge is not an oxidation state: in a salt it's usually smaller, and in an alloy it also counts how the atoms share the space.", "Our own script averages the atoms' charges, and gives any maximum of the density on a bond between two like atoms of a non-metal or metalloid to those atoms.", "Electrons between the atoms, as in an electride, count as an atom's unless the density has a maximum there.", "The values leave out spin–orbit coupling."], "values": {"mean_charges_e": {"Bi": 2.29, "Sc": 2.15, "W": 3.15, "O": -1.22}, "mean_basin_volumes_Å3": {"Bi": 15.1, "Sc": 8.5, "W": 8.7, "O": 13.7}}, "structure": {"cell": {"a": 6.708, "b": 6.864, "c": 6.525}, "sites": [["Bi", "2a", 0, 0, 0], ["Sc", "4l", 0, 0.5, 0.2574], ["W", "2d", 0, 0, 0.5], ["O", "4g", 0.3178, 0, 0], ["O", "4h", 0.2869, 0, 0.5], ["O", "8n", 0, 0.1912, 0.2835]], "relaxed_in": "r²SCAN", "starting_structure": "a calculated one from the Alexandria database"}, "ground_state": {"method": "r²SCAN", "program": "our DFT code", "energy_above_hull_meV_per_atom": 81, "magnetic_order": "none"}, "notes_on_the_results": {"notes": ["The remaining notes are on the crystal's structure and ground state.", "The ground state's Fermi level lies about 1.0 eV below a gap of about 0.9 eV, with 1 hole between them for every 12 atoms."]}, "run_times": {"this_property": ["Our DFT code, r²SCAN single point with Bader charges (12 atoms, 640 k-points): 9 s on 16 vCPUs (AMD EPYC)."]}}